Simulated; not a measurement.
{"formula": "Ti4Co5Ga", "space_group": "P4/mmm", "property": "magnetic ground state among collinear orders", "method": {"name": "r²SCAN", "program": "dft", "known_error": "On metals of V to Ni other than oxides and halides in our tests, it told rightly whether a magnet has a net moment or is an antiferromagnet in 82 of 96, made strong magnets' net moments 14% too large on average, and gave moments to 13 of 22 that have no magnetic order. Its competing phases and elements may have used any of our builds. Put on one zero, their energies agreed within 0.13 meV per atom in nine of ten, but about one magnetic run in fifty ended in another state."}, "notes": ["The moments are spins alone, and a site's is that within a sphere whose radius is about 0.4 of its atom's shortest bond.", "A label such as Ti1 counts that element's sites, in the structure's order.", "The polarisation is averaged over about 0.1 eV.", "Moments that are too large can reverse the polarisation's sign, as they do in iron.", "r²SCAN puts the magnetic metals Cr, Fe and Co too low in energy beside many of their compounds, so one that has been made can seem unstable, most of all where that element is among its competing phases.", "In our tests r²SCAN made most magnetic metals' net moments too large, a few by over half. A weak moment can be several times too large, and even a large one may not be real."], "caution": "Some of these results are doubtful; see the notes after them.", "values": {"magnetic_order": "ferromagnetic", "kind_of_order_is_decided_in_this_method": true, "net_moment_μB_per_formula_unit": 4.0, "magnetisation_T": 0.36, "site_moments_μB": {"Ti1": -0.3, "Ti2": -0.26, "Co1": 1.41, "Co2": 1.39, "Co3": 1.03}, "spin_polarisation_at_fermi_level_percent": 69, "list_of_orders": [{"order": "parallel spins", "energy_meV_per_magnetic_atom": 0}, {"order": "spins opposed in all of the Co3–Co3 pairs at 2.86 Å, none of the Co2–Co3 pairs at 2.92 Å, none of the Co1–Co1 pairs at 2.97 Å and none of the Co1–Co2 pairs at 3.00 Å", "energy_meV_per_magnetic_atom": 12.0}, {"order": "spins opposed in all of the Co3–Co3 pairs at 2.86 Å, all of the Co2–Co3 pairs at 2.92 Å, none of the Co1–Co1 pairs at 2.97 Å and none of the Co1–Co2 pairs at 3.00 Å", "energy_meV_per_magnetic_atom": 18.4}]}, "structure": {"cell": {"a": 2.974, "c": 14.688}, "sites": [["Ti", "2g", 0, 0, 0.1025], ["Ti", "2g", 0, 0, 0.3076], ["Co", "1c", 0.5, 0.5, 0], ["Co", "2h", 0.5, 0.5, 0.2039], ["Co", "2h", 0.5, 0.5, 0.4027], ["Ga", "1b", 0, 0, 0.5]], "relaxed_in": "r²SCAN", "starting_structure": "a calculated one from the Alexandria database"}, "ground_state": {"method": "r²SCAN", "program": "dft", "energy_above_hull_meV_per_atom": 57}, "notes_on_the_results": {"notes": ["By their coarse meshes of k-points, the list's energies can be several meV off.", "The opposed moments on Ti are too small to count in the order's name, and over 0.5 μB they would make it ferrimagnetic.", "This is the lowest state found from 26 collinear starts. The list's distances and energies, per Co, are from rougher runs with fewer k-points, on the structure relaxed from parallel spins. With the two compared states relaxed and with the full k-points, the best other state of short period (spins opposed in none of the Co3–Co3 pairs at 2.86 Å, all of Co2–Co3 at 2.92 Å, none of Co1–Co1 at 2.97 Å and none of Co1–Co2 at 3.00 Å) lies 18.7 meV per Co higher. An order that turns over less often, as with two layers up and two down, or unevenly, as with one spin in four, lies closer to parallel spins, at +9.3 meV per Co with the full k-points, but isn't counted as the best other state. At least one more order whose period is longer than the shortest in its direction lies closer too, and isn't counted either. The list leaves out further states, from +21 up."]}}